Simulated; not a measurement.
{"formula": "Nb6AlSn", "space_group": "Pm-3", "property": "relaxed structure and formation energy", "method": {"name": "r²SCAN", "program": "dft", "known_error": "On alloys and other crystals with few anions or none in our tests, it missed measured formation enthalpies by 0.05 eV per atom and volumes by 1.5% on average. Its competing phases and elements may have used any of our builds. Put on one zero, their energies agreed within 0.13 meV per atom in nine of ten, but about one magnetic run in fifty ended in another state."}, "notes": ["A learned potential took the relaxation's first steps, and DFT finished it. No distortion of lower symmetry was looked for, except any that an order of spins or orbitals brings, so the crystal may be unstable against one.", "The values with spin–orbit coupling rest on a further run, with no atom moved and the spins started along c. All the others leave it out.", "The hull is built from a list of measured and predicted phases of these elements, in the same method. Most of those were relaxed by a learned potential and then loosely by DFT, which in a few left the potential's cell as it was.", "In our tests the cohesive energies of 22 transition metals missed by 0.4 eV per atom on average, and a compound carries its elements' errors in proportion.", "The states at the Fermi level are averaged over about 0.1 eV.", "The formation energy is relative to bcc Nb, fcc Al and grey Sn.", "Our list of phases has no other structure of this formula, so none was compared.", "The relaxed crystal is itself among the listed phases, one from the Materials Project.", "r²SCAN puts grey tin, the reference for Sn, about 0.1 eV per atom too far below white tin, the metal (against the real difference in Mehl et al., arXiv:2010.07168). So a metal's formation energy can be about 0.1 eV too high for each Sn atom, as our fit to measured intermetallics also finds, with a wide scatter. That changes its energy above the hull only where elemental Sn is a competing phase."], "caution": "Some of these results are doubtful; see the notes after them.", "values": {"formation_energy_eV_per_atom": -0.221, "energy_above_hull_meV_per_atom": 23, "cohesive_energy_eV_per_atom": 5.9, "band_gap_eV": 0.0, "states_at_fermi_level_per_eV_per_atom": 1.29, "unenhanced_sommerfeld_coefficient_mJ_per_K2_per_mol_of_atoms": 3.05, "density_g_per_cm3": 8.09, "volume_Å3_per_atom": 18.04, "magnetic_order": "ferromagnetic", "kind_of_order_is_decided_in_this_method": false, "net_moment_μB_per_formula_unit": 1.32, "formation_energy_with_spin_orbit_eV_per_atom": -0.222, "band_gap_with_spin_orbit_eV": 0.0, "states_at_fermi_level_with_spin_orbit_per_eV_per_atom": 1.31, "dimensions_of_bonding": 3, "is_polar": false, "nearest_neighbours_Å": {"Nb–Nb": 2.53, "Nb–Al": 2.91, "Nb–Sn": 2.95}, "neighbours": {"Nb": "10 Nb (1 at 2.53, 1 at 2.72 and 8 at 3.21 Å), 2 Al at 2.91 Å and 2 Sn at 2.95 Å", "Al": "12 Nb at 2.91 Å [distorted icosahedron]", "Sn": "12 Nb at 2.95 Å [icosahedron]"}, "lowest_mixture_of_other_formulas": [{"formula": "Nb3Sn", "space_group": "Pm-3n", "share_of_atoms": 0.5, "formation_energy_eV_per_atom": -0.226, "structure_is_from": "the Materials Project"}, {"formula": "Nb2Al", "space_group": "P4_2/mnm", "share_of_atoms": 0.375, "formation_energy_eV_per_atom": -0.349, "structure_is_from": "the Materials Project"}, {"formula": "Nb", "share_of_atoms": 0.125}], "energy_above_that_mixture_meV_per_atom": 23}, "structure": {"cell": {"a": 5.245}, "sites": [["Nb", "6f", 0.2411, 0, 0.5], ["Al", "1a", 0, 0, 0], ["Sn", "1b", 0.5, 0.5, 0.5]], "relaxed_in": "r²SCAN", "before_relaxation": {"source": "a calculated one from the Materials Project", "space_group": "Pm-3", "cell": {"a": 5.272}, "sites": [["Nb", "6f", 0.2409, 0, 0.5], ["Al", "1a", 0, 0, 0], ["Sn", "1b", 0.5, 0.5, 0.5]]}}, "notes_on_the_results": {"notes": ["The magnetic order is undecided, since the lowest states are too close to rank with confidence. DFT often gives a metal weak moments that the real one lacks, so this one's may not be real."]}, "run_times": {"relaxation_and_ground_state": ["The learned potential PET-MAD, first guess at the structure, which DFT may not use (8 atoms): 10 s on 4 vCPUs (Intel Xeon).", "r²SCAN single point, 10 runs: from 7 s (8 atoms, 432 k-points, light settings) to 68 s (16 atoms, 216 k-points, spin-polarised, light settings) on 4 vCPUs (Intel Xeon), summing to 4.5 min.", "r²SCAN relaxation (8 atoms, 250 k-points, spin-polarised, 5 steps): 14 s on 4 vCPUs (Intel Xeon 6975P-C).", "r²SCAN single point with band energies (8 atoms, 686 k-points, bands at 100 k-points, spin-polarised): 18 s on 4 vCPUs (AMD EPYC 9R45).", "r²SCAN single point with density of states (8 atoms, 128 k-points, 1,024-point k-mesh for the density of states, spin-polarised): 10 s on 4 vCPUs (Intel Xeon 6975P-C).", "r²SCAN+SOC single point with density of states (8 atoms, 128 k-points, 1,024-point k-mesh for the density of states): 83 s on 16 vCPUs (AMD EPYC).", "Together these used 44 vCPU-minutes."]}}